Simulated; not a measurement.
{"formula": "KYbO2", "space_group": "P6_3/mmc", "property": "band gap and magnetic moments under pressure", "method": {"name": "r²SCAN, from cells of slightly less and more volume with the shape and atoms relaxed, at 0 K", "program": "dft", "known_error": "In our tests of r²SCAN on nine mostly stiff crystals without moments, the gap's dE/d ln V was on average 1.0 eV from the measured one and its dE/dP 7 meV per GPa, though a soft crystal's error per GPa can be many times that, and those tests say nothing of a magnet's slopes."}, "notes": ["The slopes leave out spin–orbit coupling, which can change them.", "The remaining notes are on the crystal's structure and ground state.", "r²SCAN binds trivalent Yb too weakly, by about 0.6 eV for each Yb atom beyond its usual error, and divalent YbCl₂ by 0.4, in our tests against measurement. It also puts Yb's filled 4f levels too high, which narrows the gap of a compound of divalent Yb or closes it.", "Beside the open 4f shell of trivalent Ce, Eu or Yb, the gap in r²SCAN usually opens at the 4f levels, and was 4 to 8 times too narrow in our tests on five oxides.", "With spin–orbit coupling a gap in r²SCAN is usually too narrow, so it needn't be nearer the real one than the gap without.", "r²SCAN can choose the wrong magnetic order, or give one to a crystal that really has none."], "caution": "Some of these results are doubtful; see the notes after them.", "structure": {"cell": {"a": 3.394, "c": 12.323}, "sites": [["K", "2c", "1/3", "2/3", 0.25], ["Yb", "2a", 0, 0, 0], ["O", "4f", "1/3", "2/3", 0.5918]], "relaxed_in": "r²SCAN", "starting_structure": "a guess, made by putting other elements into another crystal's structure, and relaxing or resizing it with learned potentials"}, "values": {"gap_slope_with_pressure_meV_per_GPa": 2.0, "gap_slope_with_log_volume_eV": -0.18, "least_direct_gap_slope_with_log_volume_eV": -0.78, "log_moment_slope_with_log_volume": 0.02, "hydrostatic_bulk_modulus_GPa": 90.5}, "ground_state": {"method": "r²SCAN", "program": "dft", "energy_above_hull_meV_per_atom": 0, "band_gap_eV": 0.61, "band_gap_with_spin_orbit_eV": 0.38, "magnetic_order": "ferromagnetic", "kind_of_order_is_decided_in_this_method": false}, "notes_on_the_results": {"notes": ["With 2% less and more volume (steps of 0.02 in ln V), and the shape and atoms relaxed, in the same magnetic order, the pressure changes by +1.90 and −1.73 GPa, which is a bulk modulus of 90.5 GPa. Each 1% of volume changes a by 0.28% and c by 0.43%.", "The r²SCAN gap changes by +3 meV when squeezed and by −4 meV when stretched, so dE/d ln V is −0.18 eV and dE/dP is 2.0 meV per GPa.", "The least direct gap changes by +15 meV when squeezed and by −16 meV when stretched, so its dE/d ln V is −0.78 eV and its dE/dP is 8.6 meV per GPa.", "The integral of the spin density's size, which is 0.26 μB per atom, changes by −0.01% when squeezed and by +0.06% when stretched, so d ln m/d ln V is 0.02. The net moment doesn't change.", "A slope of under 1 eV in the volume is within the method's error, so even its sign is unsure.", "The remaining notes are on the crystal's structure and ground state.", "The magnetic order is undecided, since the lowest states are too close to rank with confidence."]}, "run_times": {"this_property": ["r²SCAN relaxation in a fixed cell, 5 runs (8 atoms, 363 k-points, spin-polarised): from 15 s to 35 s (both of those: 3 steps) on 16 vCPUs (Intel Xeon), summing to 1.9 min.", "r²SCAN single point with band energies, 3 runs (8 atoms, 363 k-points, bands at 46 k-points, spin-polarised): 22 to 24 s each on 4 vCPUs (Intel Xeon), summing to 69 s.", "Together these used 35 vCPU-minutes."]}}